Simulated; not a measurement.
{"formula": "W7MoSe16", "space_group": "P-6m2", "property": "relaxed structure and formation energy", "method": {"name": "r²SCAN+rVV10", "program": "our DFT code", "known_error": "On layered crystals in our tests, it missed measured formation enthalpies by 0.08 eV per atom and volumes by 1.9% on average. Its competing phases and elements may have used one too. Put on one zero, their energies agreed within 0.13 meV per atom in nine of ten, but about one magnetic run in fifty ended in another state."}, "notes": ["A learned potential took the relaxation's first steps, and DFT finished it. No distortion of lower symmetry was looked for, except any that an order of spins or orbitals brings, so the crystal may be unstable against one.", "The values with spin–orbit coupling rest on a further run, with no atom moved. All the others leave it out. In our tests on six compounds, our DFT code and VASP differed by 0.01 eV per atom on average in the coupling's effect on the formation energy.", "The hull is built from a list of measured and predicted phases of these elements, in the same method. Most of those were relaxed by a learned potential and then loosely by DFT, which in a few left the potential's cell as it was.", "In our tests the cohesive energies of 22 transition metals missed by 0.4 eV per atom on average, and a compound carries its elements' errors in proportion.", "A label such as W1 counts that element's sites, in the structure's order.", "The formation energy is relative to bcc W, bcc Mo and trigonal Se.", "Our list of phases has no other structure of this formula, so none was compared."], "caution": "Some of these results are doubtful; see the notes after them.", "structure": {"cell": {"a": 6.602, "c": 13.143}, "sites": [["W", "1a", 0, 0, 0], ["W", "3j", 0.5, 0.5, 0], ["W", "3k", 0.8327, 0.1673, 0.5], ["Mo", "1d", "1/3", "2/3", 0.5], ["Se", "2g", 0, 0, 0.3737], ["Se", "2h", "1/3", "2/3", 0.1267], ["Se", "6n", 0.5001, 0.4999, 0.3734], ["Se", "6n", 0.8333, 0.1667, 0.1267]], "relaxed_in": "r²SCAN+rVV10", "before_relaxation": {"source": "an ordered model of a disordered alloy, made by putting other elements into a structure from the Materials Project or the Crystallography Open Database and relaxing it with the learned potential PET-OMat", "space_group": "P-6m2", "cell": {"a": 6.645, "c": 14.688}, "sites": [["W", "1a", 0, 0, 0], ["W", "3j", 0.5, 0.5, 0], ["W", "3k", 0.8328, 0.1672, 0.5], ["Mo", "1d", "1/3", "2/3", 0.5], ["Se", "2g", 0, 0, 0.386], ["Se", "2h", "1/3", "2/3", 0.1144], ["Se", "6n", 0.5001, 0.4999, 0.3858], ["Se", "6n", 0.8333, 0.1667, 0.1144]]}}, "values": {"formation_energy_eV_per_atom": -0.632, "energy_above_hull_meV_per_atom": 0, "cohesive_energy_eV_per_atom": 5.13, "band_gap_eV": 1.09, "density_g_per_cm3": 8.86, "volume_Å3_per_atom": 20.67, "magnetic_order": "none", "formation_energy_with_spin_orbit_eV_per_atom": -0.611, "band_gap_with_spin_orbit_eV": 1.02, "dimensions_of_bonding": 2, "is_polar": false, "nearest_neighbours_Å": {"Mo–Se": 2.53, "W–Se": 2.53}, "neighbours": {"W1 and W2": "6 Se at 2.53 Å and 6 W at 3.30 Å [WSe₆ trigonal prism]", "W3": "6 Se at 2.53 Å, 4 W (2 at 3.29 and 2 at 3.31 Å) and 2 Mo at 3.30 Å [WSe₆ trigonal prism]", "Mo": "6 Se at 2.53 Å and 6 W at 3.30 Å [MoSe₆ trigonal prism]", "Se1, Se2 and Se4": "3 W at 2.53 Å", "Se3": "2 W at 2.53 Å and 1 Mo at 2.53 Å"}, "lowest_mixture_of_other_formulas": [{"formula": "WSe2", "space_group": "P6_3/mmc", "share_of_atoms": 0.625, "formation_energy_eV_per_atom": -0.614, "structure_is_from": "the Materials Project"}, {"formula": "W2MoSe6", "space_group": "Cmcm", "share_of_atoms": 0.375, "formation_energy_eV_per_atom": -0.663, "structure_is_from": "our own calculations"}], "energy_above_that_mixture_meV_per_atom": 0}, "notes_on_the_results": {"notes": ["Through their 6 Se, W1 and W2 each share edges with 6 W. Through its 6 Se, W3 shares edges with 4 W and 2 Mo. Through its 6 Se, Mo shares edges with 6 W.", "The strongest bonds, judged by their lengths, form layers, and the shortest contact between those is Se–Se at 3.76 Å.", "No moments survive from a start with parallel spins.", "Whether the band gap is direct is left open, since the calculated cell is nearly 4 copies of a smaller one, whose bands it folds together.", "At its size, the gap in r²SCAN+rVV10 is typically 20 to 40% too narrow, by our tests, and can be under half the real one."]}, "run_times": {"relaxation_and_ground_state": ["The learned potential PET-MAD, first guess at the structure, which DFT may not use (24 atoms): 15 s on 4 vCPUs (Intel Xeon).", "Our DFT code, r²SCAN+rVV10 single point, 2 runs (24 atoms): 22 s (18 k-points) and 47 s (32 k-points, spin-polarised) on 4 vCPUs.", "Our DFT code, r²SCAN+rVV10 relaxation, 3 runs (24 atoms): from 26 s (108 k-points, 2 steps) to 47 s (32 k-points, 7 steps) on 4 vCPUs, summing to 1.8 min.", "Our DFT code, r²SCAN+rVV10 single point with band energies, 3 runs (24 atoms, 32 k-points): from 24 s (bands at 8 k-points) to 63 s (bands at 40 k-points) on 4 vCPUs, summing to 2.0 min.", "Our DFT code, r²SCAN+rVV10+SOC single point with band energies (24 atoms, 18 k-points, bands at 8 k-points): 4 s on one H100 GPU.", "Together these used 21 vCPU-minutes and 4 s of an H100."]}}